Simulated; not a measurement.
{"formula": "Pb2SiS4", "space_group": "P2_1/c", "property": "infrared spectrum", "method": {"name": "r²SCAN, from the harmonic vibrations at Γ and the Born charges", "program": "dft", "known_error": "In our tests of r²SCAN on 200 measured infrared and Raman lines of 41 crystals, half of the frequencies were within 1.6% and nine in ten within 7%, soft ones worst, but no intensity was compared with a measurement."}, "notes": ["By symmetry, the optical modes are 21Ag + 21Bg, seen in Raman spectra alone; and 20Au + 19Bu, seen in infrared spectra alone.", "Only a few kinds of bond are examined in naming a mode's motion, so it may also stretch others.", "The lines are at their harmonic, transverse frequencies. Stability away from Γ wasn't calculated. Intensities are areas, averaged over directions and for a mole of the formula as it's written. A relative one has the largest as 100, and is null where symmetry forbids the line. Brackets give the direction of the field that is absorbed. Only the main shares of the kinetic energy are given.", "The values leave out spin–orbit coupling.", "The remaining notes are on the crystal's structure and ground state.", "The gap in r²SCAN is typically 20 to 30% too narrow, by our tests.", "With spin–orbit coupling a gap in r²SCAN is usually too narrow, so it needn't be nearer the real one than the gap without."], "caution": "The crystal's structure or ground state is in some doubt; see the notes after the results.", "structure": {"cell": {"a": 6.637, "b": 6.823, "c": 16.862, "beta": 108.56}, "sites": [["Pb", "4e", 0.2436, 0.2949, 0.0215], ["Pb", "4e", 0.2641, 0.1739, 0.7897], ["Si", "4e", 0.2103, 0.7419, 0.3977], ["S", "4e", -0.0056, 0.489, 0.1396], ["S", "4e", -0.0153, 0.5099, 0.6243], ["S", "4e", 0.3807, 0.7221, 0.0273], ["S", "4e", 0.42, 0.7161, 0.3251]], "relaxed_in": "r²SCAN", "starting_structure": "a measured one from the Crystallography Open Database"}, "values": {"infrared_active_lines": 39, "strongest_line_cm-1": 502, "its_intensity_km_per_mol": 398, "total_intensity_km_per_mol": 3208, "highest_polar_longitudinal_frequency_cm-1": 551, "lines": [{"frequency_cm-1": 21, "symmetry": "Bu (⊥ b)", "relative_intensity": 6, "raman_active": false, "kinetic_energy": "Pb 71%, S 24%"}, {"frequency_cm-1": 28, "symmetry": "Au (∥ b)", "relative_intensity": 2, "raman_active": false, "kinetic_energy": "Pb 76%, S 20%"}, {"frequency_cm-1": 28, "symmetry": "Ag", "relative_intensity": null, "raman_active": true, "kinetic_energy": "Pb 95%"}, {"frequency_cm-1": 30, "symmetry": "Bg", "relative_intensity": null, "raman_active": true, "kinetic_energy": "Pb 88%"}, {"frequency_cm-1": 35, "symmetry": "Ag", "relative_intensity": null, "raman_active": true, "kinetic_energy": "Pb 85%"}, {"frequency_cm-1": 37, "symmetry": "Bg", "relative_intensity": null, "raman_active": true, "kinetic_energy": "Pb 97%"}, {"frequency_cm-1": 39, "symmetry": "Ag", "relative_intensity": null, "raman_active": true, "kinetic_energy": "Pb 91%"}, {"frequency_cm-1": 41, "symmetry": "Au (∥ b)", "relative_intensity": 0, "raman_active": false, "kinetic_energy": "Pb 95%"}, {"frequency_cm-1": 43, "symmetry": "Bu (⊥ b)", "relative_intensity": 4, "raman_active": false, "kinetic_energy": "Pb 91%"}, {"frequency_cm-1": 44, "symmetry": "Au (∥ b)", "relative_intensity": 6, "raman_active": false, "kinetic_energy": "Pb 89%"}, {"frequency_cm-1": 44, "symmetry": "Bg", "relative_intensity": null, "raman_active": true, "kinetic_energy": "Pb 81%, S 15%"}, {"frequency_cm-1": 45, "symmetry": "Bu (⊥ b)", "relative_intensity": 4, "raman_active": false, "kinetic_energy": "Pb 79%, S 17%"}, {"frequency_cm-1": 49, "symmetry": "Bg", "relative_intensity": null, "raman_active": true, "kinetic_energy": "Pb 89%"}, {"frequency_cm-1": 50, "symmetry": "Ag", "relative_intensity": null, "raman_active": true, "kinetic_energy": "Pb 96%"}, {"frequency_cm-1": 51, "symmetry": "Au (∥ b)", "relative_intensity": 6, "raman_active": false, "kinetic_energy": "Pb 84%"}, {"frequency_cm-1": 57, "symmetry": "Ag", "relative_intensity": null, "raman_active": true, "kinetic_energy": "Pb 83%"}, {"frequency_cm-1": 58, "symmetry": "Au (∥ b)", "relative_intensity": 10, "raman_active": false, "kinetic_energy": "Pb 79%, S 18%"}, {"frequency_cm-1": 58, "symmetry": "Bu (⊥ b)", "relative_intensity": 46, "raman_active": false, "kinetic_energy": "Pb 46%, S 45%", "motion": "stretches Pb–S"}, {"frequency_cm-1": 59, "symmetry": "Bg", "relative_intensity": null, "raman_active": true, "kinetic_energy": "Pb 90%"}, {"frequency_cm-1": 59, "symmetry": "Ag", "relative_intensity": null, "raman_active": true, "kinetic_energy": "Pb 95%"}, {"frequency_cm-1": 64, "symmetry": "Bg", "relative_intensity": null, "raman_active": true, "kinetic_energy": "Pb 83%"}, {"frequency_cm-1": 76, "symmetry": "Bu (⊥ b)", "relative_intensity": 10, "raman_active": false, "kinetic_energy": "Pb 86%"}, {"frequency_cm-1": 82, "symmetry": "Au (∥ b)", "relative_intensity": 52, "raman_active": false, "kinetic_energy": "S 47%, Pb 42%", "motion": "stretches Pb–S"}, {"frequency_cm-1": 87, "symmetry": "Bg", "relative_intensity": null, "raman_active": true, "kinetic_energy": "S 72%, Si 17%", "motion": "shifts SiS₄ groups"}, {"frequency_cm-1": 92, "symmetry": "Ag", "relative_intensity": null, "raman_active": true, "kinetic_energy": "S 78%, Si 19%", "motion": "shifts SiS₄ groups"}, {"frequency_cm-1": 100, "symmetry": "Bu (⊥ b)", "relative_intensity": 51, "raman_active": false, "kinetic_energy": "S 68%, Pb 23%", "motion": "shifts SiS₄ groups"}, {"frequency_cm-1": 105, "symmetry": "Ag", "relative_intensity": null, "raman_active": true, "kinetic_energy": "S 74%, Pb 19%", "motion": "stretches Pb–S"}, {"frequency_cm-1": 106, "symmetry": "Au (∥ b)", "relative_intensity": 12, "raman_active": false, "kinetic_energy": "S 67%, Pb 24%", "motion": "shifts SiS₄ groups"}, {"frequency_cm-1": 116, "symmetry": "Bu (⊥ b)", "relative_intensity": 51, "raman_active": false, "kinetic_energy": "S 60%, Pb 31%", "motion": "stretches Pb–S"}, {"frequency_cm-1": 118, "symmetry": "Bg", "relative_intensity": null, "raman_active": true, "kinetic_energy": "S 68%, Pb 23%", "motion": "shifts SiS₄ groups"}, {"frequency_cm-1": 119, "symmetry": "Au (∥ b)", "relative_intensity": 0, "raman_active": false, "kinetic_energy": "S 92%", "motion": "turns SiS₄ groups"}, {"frequency_cm-1": 126, "symmetry": "Bu (⊥ b)", "relative_intensity": 27, "raman_active": false, "kinetic_energy": "S 85%", "motion": "turns SiS₄ groups"}, {"frequency_cm-1": 131, "symmetry": "Ag", "relative_intensity": null, "raman_active": true, "kinetic_energy": "S 83%"}, {"frequency_cm-1": 131, "symmetry": "Bg", "relative_intensity": null, "raman_active": true, "kinetic_energy": "S 81%"}, {"frequency_cm-1": 133, "symmetry": "Bg", "relative_intensity": null, "raman_active": true, "kinetic_energy": "S 91%", "motion": "turns SiS₄ groups"}, {"frequency_cm-1": 137, "symmetry": "Ag", "relative_intensity": null, "raman_active": true, "kinetic_energy": "S 85%", "motion": "turns SiS₄ groups"}, {"frequency_cm-1": 143, "symmetry": "Au (∥ b)", "relative_intensity": 3, "raman_active": false, "kinetic_energy": "S 84%", "motion": "turns SiS₄ groups"}, {"frequency_cm-1": 145, "symmetry": "Bu (⊥ b)", "relative_intensity": 14, "raman_active": false, "kinetic_energy": "S 91%", "motion": "turns SiS₄ groups"}, {"frequency_cm-1": 154, "symmetry": "Au (∥ b)", "relative_intensity": 9, "raman_active": false, "kinetic_energy": "S 68%, Si 23%", "motion": "stretches Pb–S"}, {"frequency_cm-1": 154, "symmetry": "Ag", "relative_intensity": null, "raman_active": true, "kinetic_energy": "S 82%", "motion": "stretches Pb–S"}, {"frequency_cm-1": 169, "symmetry": "Bg", "relative_intensity": null, "raman_active": true, "kinetic_energy": "S 74%", "motion": "stretches Pb–S"}, {"frequency_cm-1": 171, "symmetry": "Bg", "relative_intensity": null, "raman_active": true, "kinetic_energy": "S 92%", "motion": "turns SiS₄ groups"}, {"frequency_cm-1": 174, "symmetry": "Ag", "relative_intensity": null, "raman_active": true, "kinetic_energy": "S 87%", "motion": "turns SiS₄ groups"}, {"frequency_cm-1": 178, "symmetry": "Bu (⊥ b)", "relative_intensity": 3, "raman_active": false, "kinetic_energy": "S 91%", "motion": "turns SiS₄ groups"}, {"frequency_cm-1": 179, "symmetry": "Au (∥ b)", "relative_intensity": 0, "raman_active": false, "kinetic_energy": "S 90%", "motion": "bends SiS₄ groups"}, {"frequency_cm-1": 186, "symmetry": "Au (∥ b)", "relative_intensity": 0, "raman_active": false, "kinetic_energy": "S 95%", "motion": "turns SiS₄ groups"}, {"frequency_cm-1": 189, "symmetry": "Bu (⊥ b)", "relative_intensity": 8, "raman_active": false, "kinetic_energy": "S 98%", "motion": "bends SiS₄ groups"}, {"frequency_cm-1": 191, "symmetry": "Ag", "relative_intensity": null, "raman_active": true, "kinetic_energy": "S 96%", "motion": "bends SiS₄ groups"}, {"frequency_cm-1": 192, "symmetry": "Bg", "relative_intensity": null, "raman_active": true, "kinetic_energy": "S 96%", "motion": "bends SiS₄ groups"}, {"frequency_cm-1": 206, "symmetry": "Ag", "relative_intensity": null, "raman_active": true, "kinetic_energy": "S 97%", "motion": "bends SiS₄ groups"}, {"frequency_cm-1": 219, "symmetry": "Bg", "relative_intensity": null, "raman_active": true, "kinetic_energy": "S 92%", "motion": "bends SiS₄ groups"}, {"frequency_cm-1": 222, "symmetry": "Au (∥ b)", "relative_intensity": 15, "raman_active": false, "kinetic_energy": "S 85%", "motion": "bends SiS₄ groups"}, {"frequency_cm-1": 223, "symmetry": "Bu (⊥ b)", "relative_intensity": 3, "raman_active": false, "kinetic_energy": "S 85%", "motion": "bends SiS₄ groups"}, {"frequency_cm-1": 227, "symmetry": "Ag", "relative_intensity": null, "raman_active": true, "kinetic_energy": "S 88%", "motion": "bends SiS₄ groups"}, {"frequency_cm-1": 228, "symmetry": "Bg", "relative_intensity": null, "raman_active": true, "kinetic_energy": "S 88%", "motion": "bends SiS₄ groups"}, {"frequency_cm-1": 235, "symmetry": "Au (∥ b)", "relative_intensity": 1, "raman_active": false, "kinetic_energy": "S 96%", "motion": "bends SiS₄ groups"}, {"frequency_cm-1": 235, "symmetry": "Bu (⊥ b)", "relative_intensity": 19, "raman_active": false, "kinetic_energy": "S 92%", "motion": "bends SiS₄ groups"}, {"frequency_cm-1": 251, "symmetry": "Au (∥ b)", "relative_intensity": 3, "raman_active": false, "kinetic_energy": "S 89%", "motion": "bends SiS₄ groups"}, {"frequency_cm-1": 254, "symmetry": "Ag", "relative_intensity": null, "raman_active": true, "kinetic_energy": "S 88%", "motion": "bends SiS₄ groups"}, {"frequency_cm-1": 261, "symmetry": "Bu (⊥ b)", "relative_intensity": 42, "raman_active": false, "kinetic_energy": "S 87%", "motion": "bends SiS₄ groups"}, {"frequency_cm-1": 266, "symmetry": "Bg", "relative_intensity": null, "raman_active": true, "kinetic_energy": "S 90%", "motion": "bends SiS₄ groups"}, {"frequency_cm-1": 270, "symmetry": "Bu (⊥ b)", "relative_intensity": 30, "raman_active": false, "kinetic_energy": "S 90%", "motion": "bends SiS₄ groups"}, {"frequency_cm-1": 273, "symmetry": "Au (∥ b)", "relative_intensity": 23, "raman_active": false, "kinetic_energy": "S 93%", "motion": "bends SiS₄ groups"}, {"frequency_cm-1": 280, "symmetry": "Ag", "relative_intensity": null, "raman_active": true, "kinetic_energy": "S 92%", "motion": "bends SiS₄ groups"}, {"frequency_cm-1": 282, "symmetry": "Bg", "relative_intensity": null, "raman_active": true, "kinetic_energy": "S 92%", "motion": "bends SiS₄ groups"}, {"frequency_cm-1": 391, "symmetry": "Ag", "relative_intensity": null, "raman_active": true, "kinetic_energy": "S 99%", "motion": "stretches Si–S symmetrically"}, {"frequency_cm-1": 391, "symmetry": "Bg", "relative_intensity": null, "raman_active": true, "kinetic_energy": "S 99%", "motion": "stretches Si–S symmetrically"}, {"frequency_cm-1": 392, "symmetry": "Bu (⊥ b)", "relative_intensity": 6, "raman_active": false, "kinetic_energy": "S 99%", "motion": "stretches Si–S symmetrically"}, {"frequency_cm-1": 392, "symmetry": "Au (∥ b)", "relative_intensity": 0, "raman_active": false, "kinetic_energy": "S 99%", "motion": "stretches Si–S symmetrically"}, {"frequency_cm-1": 500, "symmetry": "Ag", "relative_intensity": null, "raman_active": true, "kinetic_energy": "Si 63%, S 37%", "motion": "stretches Si–S antisymmetrically"}, {"frequency_cm-1": 502, "symmetry": "Bu (⊥ b)", "relative_intensity": 100, "raman_active": false, "kinetic_energy": "Si 63%, S 37%", "motion": "stretches Si–S antisymmetrically"}, {"frequency_cm-1": 505, "symmetry": "Bg", "relative_intensity": null, "raman_active": true, "kinetic_energy": "Si 63%, S 37%", "motion": "stretches Si–S antisymmetrically"}, {"frequency_cm-1": 510, "symmetry": "Ag", "relative_intensity": null, "raman_active": true, "kinetic_energy": "Si 66%, S 34%", "motion": "stretches Si–S antisymmetrically"}, {"frequency_cm-1": 510, "symmetry": "Au (∥ b)", "relative_intensity": 61, "raman_active": false, "kinetic_energy": "Si 64%, S 36%", "motion": "stretches Si–S antisymmetrically"}, {"frequency_cm-1": 512, "symmetry": "Bg", "relative_intensity": null, "raman_active": true, "kinetic_energy": "Si 66%, S 34%", "motion": "stretches Si–S antisymmetrically"}, {"frequency_cm-1": 516, "symmetry": "Au (∥ b)", "relative_intensity": 3, "raman_active": false, "kinetic_energy": "Si 62%, S 37%", "motion": "stretches Si–S antisymmetrically"}, {"frequency_cm-1": 517, "symmetry": "Bu (⊥ b)", "relative_intensity": 72, "raman_active": false, "kinetic_energy": "Si 67%, S 33%", "motion": "stretches Si–S antisymmetrically"}, {"frequency_cm-1": 530, "symmetry": "Ag", "relative_intensity": null, "raman_active": true, "kinetic_energy": "Si 64%, S 35%", "motion": "stretches Si–S antisymmetrically"}, {"frequency_cm-1": 532, "symmetry": "Bg", "relative_intensity": null, "raman_active": true, "kinetic_energy": "Si 64%, S 36%", "motion": "stretches Si–S antisymmetrically"}, {"frequency_cm-1": 535, "symmetry": "Bu (⊥ b)", "relative_intensity": 38, "raman_active": false, "kinetic_energy": "Si 64%, S 36%", "motion": "stretches Si–S antisymmetrically"}, {"frequency_cm-1": 536, "symmetry": "Au (∥ b)", "relative_intensity": 67, "raman_active": false, "kinetic_energy": "Si 64%, S 35%", "motion": "stretches Si–S antisymmetrically"}]}, "ground_state": {"method": "r²SCAN", "program": "dft", "energy_above_hull_meV_per_atom": 5, "magnetic_order": "none"}, "notes_on_the_results": {"notes": ["The Born charges, as means over directions and each element's atoms, are 3.50 for Pb, 2.41 for Si and −2.35 for S. A line's dipole needn't follow from the mean Born charges, since their principal values run from 2.47 to 4.35 for Pb, from 1.50 to 2.97 for Si and from −3.45 to −1.21 for S.", "The remaining notes are on the crystal's structure and ground state.", "Its volume ends 6% larger than in the measured structure from which it began, which is beyond the usual error.", "The crystal lies 5 meV per atom above another structure of this formula, one built by analogy with a form of Pb₂SiSe₄, in space group P2_1/c too but with its atoms arranged differently."]}, "run_times": {"this_property": ["r²SCAN DFPT Γ-point phonons, permittivity and Born charges with their ground state (28 atoms, 24 k-points, further k-points of its own for the field's response): 77 s on 16 vCPUs (AMD EPYC).", "r²SCAN DFPT Γ-point phonons with their ground state (28 atoms, 80 k-points): 6.3 min on 16 vCPUs (Intel Xeon).", "Together these used 2.0 vCPU-hours."]}}